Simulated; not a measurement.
{"formula": "CuAgAu2", "space_group": "P4/mmm", "property": "plasma frequency and Fermi velocity", "method": {"name": "r²SCAN", "program": "The DFT code and BoltzTraP2 26.3.1", "known_error": "In our tests on 28 metals, its plasma frequencies missed the measured ones by 13% in the median and were mostly too high, most of all in the magnets Fe and FeSn, at 1.7 and 2.6 times the measured."}, "notes": ["BoltzTraP2 interpolated the bands from 1887 irreducible k-points. The sums over the Fermi surface are at 300 K, without spin–orbit coupling. The plasma frequency is Drude's, unscreened. All electrons are taken to have one mean free path λ, which isn't calculated. Correlations that make electrons heavier are left out."], "values": {"plasma_frequency_eV": 8.35, "rms_fermi_velocity_1e5_m_per_s": 12.6, "resistivity_times_mean_free_path_1e-16_ohm_m2": 9.09, "lowest_plasma_frequency_eV": 7.71, "highest_plasma_frequency_eV": 8.65, "resistivity_times_mean_free_path_along_best_axis_1e-16_ohm_m2": 8.36, "resistivity_times_mean_free_path_along_worst_axis_1e-16_ohm_m2": 11.0}, "structure": {"cell": {"a": 2.892, "c": 7.627}, "sites": [["Cu", "1a", 0, 0, 0], ["Ag", "1b", 0, 0, 0.5], ["Au", "2h", 0.5, 0.5, 0.2261]], "relaxed_in": "r²SCAN", "starting_structure": "a calculated one from the Alexandria database"}, "ground_state": {"method": "r²SCAN", "program": "dft", "energy_above_hull_meV_per_atom": 0, "magnetic_order": "none"}, "notes_on_the_results": {"notes": ["The plasma frequency is 8.65 eV in the ab plane and 7.71 along c, with a root mean square of 8.35. On their own k-mesh, these sums have 0.27 states per eV and atom at the Fermi level.", "The resistivity times λ is 8.36 × 10⁻¹⁶ Ω m² in the ab plane and 11.0 along c, with a harmonic mean of 9.09.", "The remaining notes are on the crystal's structure and ground state.", "The crystal's relaxation began in space group Pmmm with 4 atoms in the primitive cell, and ended within 0.03 Å of the higher symmetry of space group P4/mmm."]}, "run_times": {"this_property": ["r²SCAN single point with band energies, 6 runs (4 atoms, 726 k-points): from 8 s (bands at 126 k-points) to 13 s (bands at 320 k-points) on 4 vCPUs (AMD EPYC), summing to 67 s.", "r²SCAN single point with band energies, 2 runs (4 atoms, 726 k-points): 7 s (bands at 944 k-points) and 8 s (bands at 943 k-points) on 16 vCPUs.", "BoltzTraP2, band interpolation and Boltzmann transport, 4 runs (4 atoms, 4 bands): from 11 s (126 irreducible k-points) to 42 s (1,887 irreducible k-points) on 4 vCPUs (AMD EPYC), summing to 87 s.", "Together these used 14 vCPU-minutes."]}}